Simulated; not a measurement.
{"formula": "CmSbS", "space_group": "P4/nmm", "property": "band gap", "method": {"name": "HSE06, without phonons or spin–orbit coupling", "program": "dft", "known_error": "In our tests HSE06 left no gap in two magnets that are measured to have one of about 1 eV or more."}, "notes": ["The calculation keeps the crystal's symmetry, so it could miss a gap that needs orbitals or charges to order, or atoms to pair.", "The remaining notes are on the crystal's structure and ground state.", "Nearly all the compounds of Cm from which the hull is built are copies of like elements' compounds, so a missing competing phase is likelier than usual.", "r²SCAN can choose the wrong magnetic order in a metal."], "structure": {"origin_choice": 2, "cell": {"a": 4.11, "c": 8.787}, "sites": [["Cm", "2c", 0.25, 0.25, 0.3075], ["Sb", "2a", 0.75, 0.25, 0], ["S", "2c", 0.25, 0.25, 0.6259]], "relaxed_in": "r²SCAN", "starting_structure": "a guess, made by putting other elements into another crystal's structure, with its cell estimated from like compounds, by learned potentials and a fit to DFT's volumes"}, "values": {"band_gap_eV": 0.0}, "ground_state": {"method": "r²SCAN", "program": "dft", "energy_above_hull_meV_per_atom": 18, "band_gap_eV": 0.0, "band_gap_with_spin_orbit_eV": 0.0, "magnetic_order": "antiferromagnetic"}, "notes_on_the_results": {"notes": ["The valence and conduction bands overlap, by at least 0.33 eV.", "The remaining notes are on the crystal's structure and ground state.", "The crystal lies 18 meV per atom above another structure of this formula, one built by analogy with a form of SmSbS, in space group P4/nmm too but with its atoms arranged differently."]}, "run_times": {"this_property": ["HSE06 single point with band energies (6 atoms, 147 k-points, bands at 7 k-points, spin-polarised): 3.8 min on 16 vCPUs (Intel Xeon).", "PBEsol+U single point, 2 runs (6 atoms, 16 k-points, spin-polarised): 6 s each on 4 vCPUs (Intel Xeon).", "HSE06 single point (6 atoms, 147 k-points, spin-polarised): 84 s on 16 vCPUs (Intel Xeon).", "Together these used 84 vCPU-minutes."]}}